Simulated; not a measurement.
{"series": "Interstitials at interface 1, in a stack of amorphous Al₂O₃ between W(110) electrodes, by the element", "what_changes": "the element", "about": "These values are gathered from the members' own records, and the series may have further members that aren't given here. A pair of members is compared in the methods that have both. The methods disagree on it if two put it in opposite orders, each by more than any stated margin, and it's otherwise too close to tell if one is within that margin. Signs are counted likewise. A percentage is null where the mean size is within the margin. Agreement between methods doesn't show that they're right.", "quantities": [{"quantity": "the formation energy at the electrode's Fermi level, with atoms from their elements, in eV", "methods_and_checks": ["Plane-wave PAW DFT, with waves that fade out about a cutoff of 510 eV and end at 561, a shifted 2×2×1 k-mesh and 0.2 eV of Gaussian smearing, extrapolated to none. The meta-GGA r²SCAN relaxed all the atoms, and so did the screened hybrid HSE06 for a defect that was put over 3.5 Å into the oxide. The other values, with the meta-GGA LAK's and the GGA PBEsol's, are single points on r²SCAN's structures. Each functional's last run had a search for lower electronic states, and a free spin unless a note says otherwise. A hybrid gives the oxide the widest gap of these, and is the least suited to the metal. Against 10 measured barriers for electrons, in stacks with stoichiometric interfaces, HSE06 was 1.34 eV off on average (42% of their size), mostly too low. That failed our check, as it did no better between like cases than predicting no change. Against 8 measured barriers for electrons, in stacks with oxidised interfaces, HSE06 was 0.80 eV off on average (25% of their size), mostly too low. That failed our check, as it did no better between like cases than predicting no change. A defect's shift of the barrier had the measured sign in 9 of 9 cases in HSE06, as a median over sites, though 7 of those medians were under 0.1 eV. No formation energy or size of a shift was checked. The cell is neutral, so any charge on the defect comes from the electrodes, whose Fermi level sets it. Every value is for this cell's 8.8 × 10¹³ defects per cm², with no correction to a lone defect. Inside the oxide that density favours smaller charges, lowers a positive defect's levels and raises a negative one's. No value has vibrations or temperature. "], "members": [{"member": "H, 1.1 Å from the electrode's outer plane at interface 1", "note": "The barrier's shift is this form's, and not the defect's in general. In r²SCAN another form, in which no atom has left its site, is 0.14 eV higher, and at this cell's density shifts it by +0.01 eV instead of −0.15.", "HSE06": -0.83, "LAK": -0.71, "r²SCAN": -0.76, "PBEsol": -0.72}, {"member": "O, 2.2 Å from the electrode's outer plane at interface 1", "note": "The barrier's shift is this form's, and not the defect's in general. In r²SCAN another form, in which no atom has left its site, is 0.20 eV higher, and at this cell's density shifts it by +0.01 eV instead of +0.45. ", "HSE06": -4.66, "LAK": -4.94, "r²SCAN": -5.01, "PBEsol": -4.58}], "agreement": {"margin": 0.05, "all methods": {"on_each_member's_sign": {"agree": 2, "disagree": 0}, "on_each_pair's_order": {"agree": 1, "disagree": 0}}, "LAK against HSE06": {"on_each_member's_sign": {"agree": 2, "disagree": 0}, "on_each_pair's_order": {"agree": 1, "disagree": 0}, "mean_difference": -0.08, "mean_absolute_difference_as_percent_of_the_mean_size": 7.3, "mean_absolute_difference_in_changes_between_members_as_percent_of_their_mean_size": 10.4}, "r²SCAN against HSE06": {"on_each_member's_sign": {"agree": 2, "disagree": 0}, "on_each_pair's_order": {"agree": 1, "disagree": 0}, "mean_difference": -0.14, "mean_absolute_difference_as_percent_of_the_mean_size": 7.7, "mean_absolute_difference_in_changes_between_members_as_percent_of_their_mean_size": 11.0}, "PBEsol against HSE06": {"on_each_member's_sign": {"agree": 2, "disagree": 0}, "on_each_pair's_order": {"agree": 1, "disagree": 0}, "mean_difference": 0.095, "mean_absolute_difference_as_percent_of_the_mean_size": 3.5, "mean_absolute_difference_in_changes_between_members_as_percent_of_their_mean_size": 0.8}}}, {"quantity": "the shift of the electron barrier at the nearer interface, in eV", "methods_and_checks": ["Plane-wave PAW DFT, with waves that fade out about a cutoff of 510 eV and end at 561, a shifted 2×2×1 k-mesh and 0.2 eV of Gaussian smearing, extrapolated to none. The meta-GGA r²SCAN relaxed all the atoms, and so did the screened hybrid HSE06 for a defect that was put over 3.5 Å into the oxide. The other values, with the meta-GGA LAK's and the GGA PBEsol's, are single points on r²SCAN's structures. Each functional's last run had a search for lower electronic states, and a free spin unless a note says otherwise. A hybrid gives the oxide the widest gap of these, and is the least suited to the metal. Against 10 measured barriers for electrons, in stacks with stoichiometric interfaces, HSE06 was 1.34 eV off on average (42% of their size), mostly too low. That failed our check, as it did no better between like cases than predicting no change. Against 8 measured barriers for electrons, in stacks with oxidised interfaces, HSE06 was 0.80 eV off on average (25% of their size), mostly too low. That failed our check, as it did no better between like cases than predicting no change. A defect's shift of the barrier had the measured sign in 9 of 9 cases in HSE06, as a median over sites, though 7 of those medians were under 0.1 eV. No formation energy or size of a shift was checked. The cell is neutral, so any charge on the defect comes from the electrodes, whose Fermi level sets it. Every value is for this cell's 8.8 × 10¹³ defects per cm², with no correction to a lone defect. Inside the oxide that density favours smaller charges, lowers a positive defect's levels and raises a negative one's. No value has vibrations or temperature. "], "members": [{"member": "H, 1.1 Å from the electrode's outer plane at interface 1", "note": "The barrier's shift is this form's, and not the defect's in general. In r²SCAN another form, in which no atom has left its site, is 0.14 eV higher, and at this cell's density shifts it by +0.01 eV instead of −0.15.", "HSE06": -0.16, "LAK": -0.17, "r²SCAN": -0.15, "PBEsol": -0.14}, {"member": "O, 2.2 Å from the electrode's outer plane at interface 1", "note": "The barrier's shift is this form's, and not the defect's in general. In r²SCAN another form, in which no atom has left its site, is 0.20 eV higher, and at this cell's density shifts it by +0.01 eV instead of +0.45. "}]}]}